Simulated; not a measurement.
{"formula": "CoPd4Pt5", "space_group": "P4/mmm", "property": "electric field gradients and quadrupole couplings", "method": {"name": "r²SCAN", "program": "dft", "known_error": "In our tests on 74 crystals, none a known magnet or with a U, 83 quadrupole couplings lay typically 10% from the measured ones, but small ones can be far off, and in four salts with nearly degenerate d orbitals Fe's Mössbauer splittings were mostly 1.6 to 3 times too large."}, "notes": ["Spin–orbit coupling is left out, which can move the gradients at and beside Pt. In our tests it moved some heavy elements' by next to nothing, and Bi's in Bi₂Se₃ by over half.", "The gradients are those of the magnetic state, whose order, uneven filling of the orbitals or slight distortion can give a site a gradient or an asymmetry that the structure's symmetry forbids.", "The remaining notes are on the crystal's structure and ground state.", "r²SCAN puts the magnetic metals Cr, Fe and Co too low in energy beside many of their compounds, so one that has been made can seem unstable, most of all where that element is among its competing phases.", "r²SCAN can give a metal moments that are too large, or that the real one lacks, and can choose the wrong order."], "caution": "Some of these results are doubtful; see the notes after them.", "values": {"sites": null}, "structure": {"cell": {"a": 2.742, "c": 19.604}, "sites": [["Co", "1a", 0, 0, 0], ["Pd", "2g", 0, 0, 0.1943], ["Pd", "2g", 0, 0, 0.3983], ["Pt", "1d", 0.5, 0.5, 0.5], ["Pt", "2h", 0.5, 0.5, 0.0903], ["Pt", "2h", 0.5, 0.5, 0.2968]], "relaxed_in": "r²SCAN", "starting_structure": "a calculated one from the Alexandria database"}, "ground_state": {"method": "r²SCAN", "program": "dft", "energy_above_hull_meV_per_atom": 10, "magnetic_order": "ferromagnetic"}, "notes_on_the_results": {"notes": ["The gradients are for atoms at rest. Vzz is the tensor's principal value of largest size, in 10²¹ V/m², and η its asymmetry. A site's number counts its element's sites in the structure's order. None is given as a value, since a gradient at Pt didn't settle.", "The gradient at Pt1 didn't settle, since its Vzz of about −0.24 changes by 0.09 on a coarser mesh of k-points.", "At Pt2, Vzz = +5.15 along c and η = 0.", "The gradient at Pt3 didn't settle, since its Vzz of about −0.03 changes by 0.05 on a coarser mesh of k-points.", "By Löwdin's projections, Pt2's d orbitals hold 9.01 electrons, and dxy + dx²−y² − (dxz + dyz)/2 − dz² is −0.07, with z along the axis of Vzz. These counts move charge from anions to cations, so they compare only between sites with like neighbours, and to about 0.03 electron. A positive imbalance makes Vzz more positive, but uneven p orbitals, which aren't counted, often outweigh it.", "Vzz at other sites: Co −6.35, Pd1 +0.08, Pd2 +1.25.", "At another element's site that isn't called unsure, a coarser mesh of k-points may change the gradient by up to a quarter, or by 0.04 × 10²¹ V/m² where it is small."]}, "run_times": {"this_property": ["r²SCAN single point with electric field gradients, 2 runs (10 atoms, spin-polarised, 800 eV cutoff): 2.4 min (1,296 k-points) and 3.9 min (2,646 k-points) on 16 vCPUs (AMD EPYC).", "r²SCAN single point (10 atoms, 676 k-points, spin-polarised): 46 s on 16 vCPUs (AMD EPYC).", "Together these used 1.9 vCPU-hours."]}}